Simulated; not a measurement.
{"series": "Reduction of Ti(IV) with 1 × L, at a net charge of +2, to Ti(III), with no proton", "what_changes": "the ligand L", "about": "These values are gathered from the members' own records, and the series may have further members that aren't given here. A pair of members is compared in the methods that have both. The methods disagree on it if two put it in opposite orders, each by more than any stated margin, and it's otherwise too close to tell if one is within that margin. Signs are counted likewise. A percentage is null where the mean size is within the margin. Agreement between methods doesn't show that they're right.", "quantities": [{"quantity": "standard potential against the hydrogen electrode, in V, with 12 outer waters", "methods_and_checks": ["Single points in def2-TZVPD and SMD water, with any CCSD(T) in a local approximation (DLPNO) and near its basis limit, on B3LYP-D4's structures and vibrations of the lowest forms that a learned potential proposed, at 25 °C. Any CCSD(T) has ωB97M-V's outer waters. All methods share their arrangements, which scatter by about 6 kJ/mol a solute, so small differences between members may be chance. Against 76 potentials that were measured, or follow from measured constants, ωB97M-V's values with 12 outer waters were 0.20 V off on average (34% of their mean size), with a mean error of +0.12. The other methods' average misses were: PBE0-D3(BJ) 0.19, r²SCAN-D4 0.31, CCSD(T) 0.08 (on 12). Between like-charged cases that differ only in the ion or the ligand, the 104 changes were off by 35% of their measured mean size, and 96% of the 83 of 0.2 V or more had the right sign. Within one oxidation state, the 46 changes were off by 14% of their measured mean size, and 100% of the 35 of 0.2 V or more had the right sign. The check of ωB97M-V, whose marks were 0.3 V, 50% and 85%, was passed."], "members": [{"member": "chloride", "note": "[TiCl(OH)(H₂O)₄]²⁺ + e⁻ ⇌ [TiCl(OH)(H₂O)₄]⁺.", "ωB97M-V": 0.39, "PBE0-D3(BJ)": 0.2, "r²SCAN-D4": -0.36}, {"member": "fluoride", "note": "[TiF(OH)(H₂O)₄]²⁺ + e⁻ ⇌ [TiF(OH)(H₂O)₄]⁺. Its record lists a doubt.", "ωB97M-V": 0.25, "PBE0-D3(BJ)": 0.11, "r²SCAN-D4": -0.39}], "agreement": {"margin": 0.05, "all methods": {"on_each_member's_sign": {"agree": 0, "disagree": 2}, "on_each_pair's_order": {"agree": 0, "disagree": 0, "too_close_to_tell": 1}}, "PBE0-D3(BJ) against ωB97M-V": {"on_each_member's_sign": {"agree": 2, "disagree": 0}, "on_each_pair's_order": {"agree": 1, "disagree": 0}, "mean_difference": -0.165, "mean_absolute_difference_as_percent_of_the_mean_size": 51.6, "mean_absolute_difference_in_changes_between_members_as_percent_of_their_mean_size": 35.7}, "r²SCAN-D4 against ωB97M-V": {"on_each_member's_sign": {"agree": 0, "disagree": 2}, "on_each_pair's_order": {"agree": 0, "disagree": 0, "too_close_to_tell": 1}, "mean_difference": -0.695, "mean_absolute_difference_as_percent_of_the_mean_size": 217.2, "mean_absolute_difference_in_changes_between_members_as_percent_of_their_mean_size": 78.6}}}, {"quantity": "standard potential against the hydrogen electrode, in V, with no outer waters", "methods_and_checks": ["Single points in def2-TZVPD and SMD water, with any CCSD(T) in a local approximation (DLPNO) and near its basis limit, on B3LYP-D4's structures and vibrations of the lowest forms that a learned potential proposed, at 25 °C. Each species' form was chosen by ωB97M-V, allowing for outer waters, and so needn't be its lowest without them, or in another method. Against 76 potentials that were measured, or follow from measured constants, ωB97M-V's values with no outer waters were 0.47 V off on average (83% of their mean size), with a mean error of +0.43. The other methods' average misses were: PBE0-D3(BJ) 0.36, r²SCAN-D4 0.27, LC-ωPBE-D3(BJ) 0.44, CCSD(T) 0.29 (on 12). Between like-charged cases that differ only in the ion or the ligand, the 104 changes were off by 29% of their measured mean size, and 99% of the 83 of 0.2 V or more had the right sign. Within one oxidation state, the 46 changes were off by 18% of their measured mean size, and 100% of the 35 of 0.2 V or more had the right sign. The check of ωB97M-V, whose marks were 0.3 V, 50% and 85%, was missed."], "members": [{"member": "chloride", "note": "[TiCl(OH)(H₂O)₄]²⁺ + e⁻ ⇌ [TiCl(OH)(H₂O)₄]⁺.", "ωB97M-V": 1.06, "PBE0-D3(BJ)": 0.74, "r²SCAN-D4": 0.29, "LC-ωPBE-D3(BJ)": 0.99}, {"member": "fluoride", "note": "[TiF(OH)(H₂O)₄]²⁺ + e⁻ ⇌ [TiF(OH)(H₂O)₄]⁺. Its record lists a doubt.", "ωB97M-V": 0.69, "PBE0-D3(BJ)": 0.39, "r²SCAN-D4": -0.06, "LC-ωPBE-D3(BJ)": 0.6}], "agreement": {"margin": 0.05, "all methods": {"on_each_member's_sign": {"agree": 1, "disagree": 1}, "on_each_pair's_order": {"agree": 1, "disagree": 0}}, "PBE0-D3(BJ) against ωB97M-V": {"on_each_member's_sign": {"agree": 2, "disagree": 0}, "on_each_pair's_order": {"agree": 1, "disagree": 0}, "mean_difference": -0.31, "mean_absolute_difference_as_percent_of_the_mean_size": 35.4, "mean_absolute_difference_in_changes_between_members_as_percent_of_their_mean_size": 5.4}, "r²SCAN-D4 against ωB97M-V": {"on_each_member's_sign": {"agree": 1, "disagree": 1}, "on_each_pair's_order": {"agree": 1, "disagree": 0}, "mean_difference": -0.76, "mean_absolute_difference_as_percent_of_the_mean_size": 86.9, "mean_absolute_difference_in_changes_between_members_as_percent_of_their_mean_size": 5.4}, "LC-ωPBE-D3(BJ) against ωB97M-V": {"on_each_member's_sign": {"agree": 2, "disagree": 0}, "on_each_pair's_order": {"agree": 1, "disagree": 0}, "mean_difference": -0.08, "mean_absolute_difference_as_percent_of_the_mean_size": 9.1, "mean_absolute_difference_in_changes_between_members_as_percent_of_their_mean_size": 5.4}}}]}